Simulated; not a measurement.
{"material": "amorphous SiO₂/largely crystalline HfO₂ with an oxide layer of 50% Mg and 50% Ti", "family": "dipole layers between amorphous silica and largely crystalline hafnia", "design": {"dopant": "Mg", "codopant": "Ti", "share": 50}, "added_cations_1e14_per_cm2": {"Mg": 3.63, "Ti": 3.63}, "method": "Learned potentials made this structure. NEP89 quenched the two films, and PET-MAD relaxed them, and then, with every mass set to 25 u, melted the middle of the stack at 5000 K, held it at 3200 K for 4.5 ps, cooled it to 1400 K in 9 ps and then to 100 K, and relaxed it. r²SCAN at 500 eV (PAW, Γ point, dipole correction) then relaxed it for up to 12 steps, towards 0.12 eV/Å. Atoms tagged 0 stayed where the potentials put them, and those tagged 2 moved as one body. The undoped stacks' and crystalline oxides' values were calculated beforehand in the DFT code, with the same PAW files. A threshold shift is the vacuum step of a blank, which is the same stack with a layer of HfO₂, less this stack's.", "check_against_measurements": "This method missed its check: for six elements, differences between mean shifts were 0.32 V off, where 0.25 was allowed and predicting no change gives 0.44. That supports a large change's direction, and not its size. The other quantities are unchecked. Measured with Ti alone, in other stacks: about +0.25 V for 1 nm of its oxide (Maeng et al., Applied Physics Letters 96, 082905, 2010).", "limits": "There is no silicon channel, gate metal or fixed charge, and the layer was put at the interface by hand. The potentials have no explicit long-range electrostatics. PET-MAD's energies favour large dipoles more than r²SCAN's do, so it probably exaggerates differences between layers. The slab's free faces can set its gap. The melt's height is fixed by an assumed volume for each oxide, which the added thickness mostly repeats.", "note": "This is one small glass. Its step scatters from glass to glass by 0.6 to 1.2 V, depending on the layer, so only the mean of many is a prediction. A state's shares are as the DFT code divides it among the atoms, and another division would give other shares.", "zero_of_the_shifts": "The blank only adds HfO₂ to HfO₂, which should shift nothing, yet its vacuum step lies 0.26 ± 0.05 V from that of the stack with no layer, for an unknown cause. So the zero of these shifts is unsure by about that much, and those from the blank were mostly more negative than the measured ones. This layer's mean shift is negative from the blank and positive from the stack with no layer, so the calculation doesn't show which way it moves a threshold.", "threshold_shift_of_all_cells_V": {"mean": -0.203, "standard_error": 0.084, "cells": 128, "mean_from_the_stack_with_no_layer": 0.062}, "r2SCAN": {"vacuum_step_hafnia_less_silica_eV": -0.881, "slab_gap_eV": 2.935, "highest_filled_state_shares": {"O": 0.96, "Si": 0.0, "Hf": 0.04, "Mg": 0.0, "Ti": 0.0}, "lowest_empty_state_shares": {"O": 0.2, "Si": 0.02, "Hf": 0.0, "Mg": 0.0, "Ti": 0.78}, "threshold_shift_V": -0.62, "largest_force_left_eV_per_angstrom": 0.108, "dopants": {"Mg": {"effective_coordination_number": 4.14, "oxygen_bond_angstrom": 2.032, "share_of_its_oxygens_on_Si": 0.38, "share_of_its_oxygens_on_Hf": 0.69}, "Ti": {"effective_coordination_number": 4.31, "oxygen_bond_angstrom": 1.875, "share_of_its_oxygens_on_Si": 0.42, "share_of_its_oxygens_on_Hf": 0.63}}, "Si_O_Si_bridges": 39, "oxygens_on_one_Si": 17, "O_O_bonds": 0}, "structure_from_the_learned_potentials": {"cell_angstrom": [10.5, 10.5, 29.0], "elements": "O Si O O O O Si O O O Si O O O Si O O Si O Si O Si O O O Si O Si Si O Si Si O O O O Si O O O O O Si O O O O O Si Si Si Si O O O O O O O O Si O O Si Si Si O O Si O Si O O Hf O Hf Hf Hf Hf O Hf O Hf Hf O O Hf O Hf O Hf O Hf O O Hf O O O Hf O Hf O O O O O O O O O O Hf O O O O O O O O O O O Hf Hf Hf O Hf O O Hf O O O O Hf O Hf O Hf O O O Mg Mg Mg O O O O Ti O O O O O O O Mg O Ti Ti Ti", "tags": "01010000100110100100010101110100001000111101111011010101101111101001001111221122122112121211222211111221222112212122211112221221111212111222212111111111111111111111", "positions_angstrom": [[2.121, 7.28, 5.47], [6.304, 8.556, 10.181], [10.264, 1.556, 8.205], [1.776, 7.621, 14.796], [2.691, 8.242, 7.959], [8.355, 8.876, 7.024], [4.831, 10.38, 6.353], [0.05, 10.174, 6.244], [2.882, 7.017, 12.313], [6.27, 8.581, 8.592], [0.687, 0.964, 6.981], [9.544, 0.358, 15.213], [1.468, 2.638, 10.171], [10.127, 7.461, 5.841], [6.837, 6.965, 13.99], [0.096, 8.623, 8.256], [5.405, 4.219, 6.619], [6.005, 5.546, 10.271], [1.073, 3.748, 7.809], [0.381, 2.865, 8.964], [3.674, 9.359, 5.775], [8.2, 3.325, 10.53], [3.021, 3.514, 5.946], [7.448, 9.647, 10.57], [0.8, 4.905, 5.486], [0.417, 6.92, 14.22], [2.872, 2.244, 14.975], [0.177, 9.68, 15.252], [0.868, 6.426, 6.053], [6.567, 7.028, 10.658], [1.425, 3.586, 6.234], [3.498, 0.993, 8.576], [4.831, 1.484, 5.879], [4.603, 10.494, 7.946], [5.928, 0.315, 12.236], [6.742, 6.724, 6.862], [9.913, 8.779, 6.794], [4.023, 2.496, 8.178], [3.744, 0.838, 10.169], [3.281, 3.102, 12.289], [7.22, 4.509, 10.103], [8.57, 3.615, 12.081], [6.857, 8.356, 7.106], [1.461, 4.882, 11.484], [0.305, 6.915, 12.607], [9.548, 3.48, 9.661], [8.055, 2.45, 16.649], [1.055, 6.288, 7.672], [1.546, 6.518, 11.594], [7.817, 4.206, 13.406], [1.317, 7.613, 8.562], [7.522, 0.536, 11.401], [0.813, 2.128, 5.831], [2.779, 3.102, 17.424], [2.126, 0.716, 7.723], [3.347, 0.22, 12.553], [0.929, 2.404, 12.771], [6.137, 9.443, 6.11], [4.915, 5.041, 11.342], [1.373, 7.209, 10.128], [4.385, 10.476, 11.381], [7.449, 1.862, 10.44], [5.393, 6.311, 13.604], [5.452, 5.758, 7.233], [6.148, 9.709, 13.683], [3.242, 7.932, 6.441], [4.287, 6.706, 6.626], [4.857, 9.041, 10.8], [4.372, 2.923, 6.635], [5.309, 5.519, 8.839], [1.784, 3.309, 11.642], [7.928, 5.836, 13.53], [8.402, 7.428, 19.391], [9.509, 5.694, 18.924], [2.544, 3.458, 21.509], [4.294, 4.872, 21.995], [3.705, 7.348, 14.14], [9.432, 2.142, 19.568], [4.294, 10.12, 22.009], [6.048, 5.984, 21.715], [6.497, 7.277, 19.76], [9.542, 3.455, 21.513], [0.794, 4.87, 21.995], [1.889, 7.409, 17.017], [9.91, 8.143, 14.835], [2.543, 0.732, 21.713], [9.537, 9.158, 18.889], [4.292, 8.746, 23.48], [2.622, 9.818, 19.223], [7.79, 3.497, 23.468], [6.143, 0.344, 19.28], [6.879, 7.247, 15.579], [9.544, 2.204, 23.097], [2.543, 8.706, 21.525], [4.29, 3.5, 23.466], [0.795, 10.118, 22.009], [1.92, 5.398, 17.366], [7.365, 2.153, 19.452], [0.766, 5.096, 19.872], [2.017, 4.158, 15.745], [4.757, 2.054, 19.214], [7.796, 4.87, 21.999], [0.793, 6.304, 23.526], [4.713, 9.076, 14.013], [4.294, 1.061, 23.525], [6.041, 3.46, 21.511], [6.041, 8.708, 21.525], [3.808, 7.299, 16.159], [9.556, 3.684, 18.373], [0.794, 1.06, 23.527], [0.796, 3.499, 23.466], [5.876, 5.982, 18.443], [2.544, 7.451, 23.104], [5.441, 3.434, 17.254], [7.799, 6.304, 23.529], [9.544, 0.727, 21.718], [6.046, 0.733, 21.715], [2.891, 0.551, 17.727], [9.633, 0.744, 18.155], [8.764, 3.496, 14.491], [0.715, 9.918, 19.853], [9.545, 5.982, 21.711], [9.542, 8.704, 21.524], [4.294, 6.305, 23.524], [6.0, 3.892, 19.147], [7.792, 10.118, 22.011], [6.044, 2.208, 23.096], [7.912, 10.062, 19.924], [2.289, 3.94, 19.25], [6.23, 3.759, 13.429], [2.848, 8.05, 18.549], [2.545, 2.209, 23.094], [4.396, 10.129, 20.004], [2.542, 5.984, 21.71], [0.435, 5.482, 14.958], [0.403, 2.942, 16.115], [7.876, 0.485, 16.428], [7.794, 1.059, 23.53], [9.545, 7.45, 23.104], [0.794, 8.746, 23.48], [6.046, 7.453, 23.106], [4.177, 4.575, 19.873], [7.789, 8.744, 23.482], [5.941, 0.672, 17.329], [5.496, 7.364, 17.053], [8.681, 7.418, 16.356], [9.618, 1.798, 13.654], [1.064, 2.326, 19.382], [3.319, 5.017, 14.339], [8.862, 5.544, 16.959], [7.725, 4.966, 19.908], [4.407, 1.979, 17.448], [0.869, 9.379, 16.682], [10.499, 7.386, 18.112], [5.963, 8.684, 18.55], [8.621, 0.671, 12.487], [6.802, 0.129, 14.783], [7.055, 8.416, 13.227], [8.43, 9.183, 17.174], [1.133, 1.523, 17.479], [1.23, 10.394, 14.207], [9.218, 3.75, 16.396], [2.292, 1.288, 13.622], [4.567, 4.436, 13.008]]}, "structure_after_r2SCAN": {"cell_angstrom": [10.5, 10.5, 29.0], "elements": "O Si O O O O Si O O O Si O O O Si O O Si O Si O Si O O O Si O Si Si O Si Si O O O O Si O O O O O Si O O O O O Si Si Si Si O O O O O O O O Si O O Si Si Si O O Si O Si O O Hf O Hf Hf Hf Hf O Hf O Hf Hf O O Hf O Hf O Hf O Hf O O Hf O O O Hf O Hf O O O O O O O O O O Hf O O O O O O O O O O O Hf Hf Hf O Hf O O Hf O O O O Hf O Hf O Hf O O O Mg Mg Mg O O O O Ti O O O O O O O Mg O Ti Ti Ti", "tags": "01010000100110100100010101110100001000111101111011010101101111101001001111221122122112121211222211111221222112212122211112221221111212111222212111111111111111111111", "positions_angstrom": [[2.121, 7.28, 5.47], [6.304, 8.589, 10.182], [10.264, 1.556, 8.205], [1.777, 7.821, 14.711], [2.691, 8.242, 7.959], [8.355, 8.876, 7.024], [4.831, 10.38, 6.353], [0.05, 10.174, 6.244], [2.896, 6.995, 12.287], [6.27, 8.581, 8.592], [0.687, 0.964, 6.981], [9.519, 0.498, 15.165], [1.478, 2.656, 10.161], [10.127, 7.461, 5.841], [6.834, 7.036, 13.951], [0.096, 8.623, 8.256], [5.405, 4.219, 6.619], [6.025, 5.575, 10.26], [1.073, 3.748, 7.809], [0.381, 2.865, 8.964], [3.674, 9.359, 5.775], [8.194, 3.364, 10.513], [3.021, 3.514, 5.946], [7.444, 9.695, 10.538], [0.8, 4.905, 5.486], [0.424, 7.083, 14.175], [2.863, 2.359, 14.96], [0.154, 9.824, 15.196], [0.868, 6.426, 6.053], [6.555, 7.061, 10.662], [1.425, 3.586, 6.234], [3.498, 0.993, 8.576], [4.831, 1.484, 5.879], [4.603, 10.494, 7.946], [5.944, 0.364, 12.213], [6.742, 6.724, 6.862], [9.913, 8.779, 6.794], [4.023, 2.496, 8.178], [3.734, 0.852, 10.166], [3.262, 3.168, 12.285], [7.269, 4.579, 10.054], [8.527, 3.653, 12.07], [6.857, 8.356, 7.106], [1.397, 4.921, 11.454], [0.307, 7.018, 12.567], [9.558, 3.485, 9.666], [7.982, 2.596, 16.613], [1.055, 6.288, 7.672], [1.537, 6.548, 11.581], [7.816, 4.273, 13.405], [1.317, 7.613, 8.562], [7.525, 0.584, 11.371], [0.813, 2.128, 5.831], [2.761, 3.251, 17.393], [2.126, 0.716, 7.723], [3.379, 0.297, 12.57], [0.913, 2.486, 12.748], [6.137, 9.443, 6.11], [4.965, 5.029, 11.338], [1.38, 7.238, 10.121], [4.394, 10.522, 11.389], [7.427, 1.912, 10.413], [5.396, 6.376, 13.562], [5.452, 5.758, 7.233], [6.156, 9.765, 13.656], [3.242, 7.932, 6.441], [4.287, 6.706, 6.626], [4.863, 9.085, 10.804], [4.372, 2.923, 6.635], [5.309, 5.519, 8.839], [1.776, 3.364, 11.618], [7.925, 5.906, 13.494], [8.361, 7.598, 19.336], [9.46, 5.843, 18.882], [2.498, 3.636, 21.455], [4.249, 5.051, 21.941], [3.699, 7.402, 14.118], [9.383, 2.256, 19.541], [4.248, 10.298, 21.954], [6.003, 6.163, 21.661], [6.454, 7.429, 19.707], [9.497, 3.633, 21.459], [0.748, 5.048, 21.941], [1.838, 7.538, 16.958], [9.897, 8.29, 14.777], [2.498, 0.911, 21.658], [9.497, 9.312, 18.825], [4.247, 8.924, 23.426], [2.577, 9.958, 19.184], [7.744, 3.675, 23.414], [6.095, 0.505, 19.234], [6.869, 7.343, 15.534], [9.499, 2.382, 23.043], [2.498, 8.884, 21.471], [4.245, 3.679, 23.412], [0.75, 10.296, 21.954], [1.868, 5.525, 17.359], [7.323, 2.335, 19.403], [0.718, 5.273, 19.826], [1.996, 4.286, 15.735], [4.728, 2.218, 19.162], [7.75, 5.048, 21.944], [0.748, 6.482, 23.472], [4.73, 9.117, 13.984], [4.249, 1.24, 23.471], [5.996, 3.638, 21.457], [5.996, 8.886, 21.471], [3.765, 7.351, 16.122], [9.478, 3.829, 18.362], [0.749, 1.238, 23.473], [0.751, 3.677, 23.412], [5.841, 6.14, 18.389], [2.499, 7.629, 23.05], [5.411, 3.596, 17.202], [7.754, 6.482, 23.474], [9.498, 0.905, 21.663], [6.001, 0.911, 21.66], [2.855, 0.705, 17.71], [9.592, 0.902, 18.077], [8.802, 3.593, 14.467], [0.662, 10.098, 19.794], [9.5, 6.161, 21.656], [9.497, 8.882, 21.47], [4.248, 6.484, 23.47], [5.96, 4.054, 19.087], [7.747, 10.296, 21.956], [5.999, 2.386, 23.042], [7.894, 10.262, 19.86], [2.245, 4.12, 19.195], [6.232, 3.82, 13.482], [2.783, 8.198, 18.48], [2.499, 2.387, 23.04], [4.347, 10.3, 19.949], [2.497, 6.163, 21.656], [0.478, 5.669, 14.952], [0.382, 3.09, 16.118], [7.852, 0.625, 16.381], [7.749, 1.237, 23.476], [9.5, 7.629, 23.05], [0.749, 8.924, 23.426], [6.0, 7.632, 23.052], [4.134, 4.742, 19.815], [7.744, 8.923, 23.428], [5.913, 0.826, 17.286], [5.466, 7.504, 17.0], [8.666, 7.549, 16.321], [9.616, 1.893, 13.597], [0.998, 2.512, 19.329], [3.331, 5.1, 14.333], [8.826, 5.672, 16.91], [7.67, 5.163, 19.86], [4.385, 2.133, 17.399], [0.836, 9.519, 16.629], [10.436, 7.525, 18.021], [5.923, 8.839, 18.507], [8.639, 0.722, 12.441], [6.783, 0.211, 14.746], [7.067, 8.483, 13.184], [8.394, 9.321, 17.112], [1.096, 1.671, 17.462], [1.202, 10.541, 14.154], [9.18, 3.868, 16.404], [2.31, 1.408, 13.598], [4.582, 4.498, 13.02]]}, "run_times": ["melt and quench of 2 cells with the learned potential PET-MAD, 64 runs (164 atoms): 3,174 to 5,339 s each on 4 vCPUs (AMD EPYC, Intel Xeon).", "r²SCAN relaxation, 128 runs (164 atoms): 105 to 850 s each on 16 vCPUs (AMD EPYC, Intel Xeon).", "HSE06 single point, 4 runs (164 atoms): 424 to 1,184 s each on 16 vCPUs (AMD EPYC, Intel Xeon)."]}